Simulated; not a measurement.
{"defect": "interstitial In", "place": "0.6 Å into the amorphous SiO₂ from interface 1, amorphous InGaZnO₄ under amorphous SiO₂", "stack": "amorphous SiO₂ on amorphous InGaZnO₄ (model 2)", "series": ["interstitial In in a stack of amorphous SiO₂ on amorphous InGaZnO₄ (model 2), by its depth at interface 1, amorphous InGaZnO₄ under amorphous SiO₂"], "model": "The clean cell has 245 atoms and is 11.0 × 11.0 Å in the plane. It repeats 14 Å of amorphous InGaZnO₄ and 13 Å of amorphous SiO₂, with no vacuum. The periodic stack has 14 Å of amorphous InGaZnO₄ and 13 Å of amorphous SiO₂, with two abrupt interfaces and no hydrogen. Both glasses were melted and quenched together, with walls to keep their cations from mixing, on the learned potential NEP89, and then annealed on the learned potential PET-MAD, while a restraint kept the layers from polarising along the normal. This one was chosen from 8 that r²SCAN relaxed, by their energies, gaps, built-in fields and odd coordinations. r²SCAN aged it by keeping whichever of 280 local disturbances lowered it, and relaxed its atoms and its period at a fixed area. It is one model of many possible local structures.", "method": "Plane-wave PAW DFT in our DFT code, with waves that fade out about a cutoff of 510 eV and end at 561, the one k-point (¼, ¼, ¼) and 0.01 eV of Gaussian smearing. The meta-GGA r²SCAN and the screened hybrid HSE06 each relaxed all the atoms, at a fixed lattice. The learned potential PET-MAD, which knows no charge, relaxed 72 starts near this site and proposed 26 forms. Rough neutral single points, and then the relaxed states' orbitals, suggested which charges could be stable with the Fermi level between about -1.3 and 4.2 eV on HSE06's scale below. No charge past ±4 was tried, nor past ±2 in a cell that differs from the clean one only by an O atom or an added H. r²SCAN relaxed the likeliest forms, and some that were built by rule, with the charge +3, +2, +1 or 0. In each charge that it held, it also relaxed any new form among the lowest two that another learned potential found from those forms and 32 or more distortions. That search had two rounds, whose starts and forms are counted together, repeats included. The second had more and other distortions, and handed up to twice as many forms to r²SCAN. HSE06 relaxed the lowest of them and further starts, with the charge +3, +2, +1 or 0. Each charge's lowest state was then solved again, in every functional, with a free spin and a search for lower electronic states. A charge counts only if it stays at the defect. Its periodic images are removed by this study's own solution of Komsa and Pasquarello's model, with a Gaussian charge and a fitted dipole between layers of calculated permittivity, lined up at the far atoms. As a check, HSE06 relaxed each state again in a cell of twice the area, without that search. A layer's band edges are calculated apart, in the same functional on a k-mesh, and lined up by the potential at its inner atoms. They are the bulk material's, and lack a thin layer's confinement, though a monolayer's are those of the lone sheet. A crystal's have r²SCAN's shift from spin–orbit coupling, which nothing else has, and a glass's lie in the tails of its bands. No energy has vibrations or temperature.", "known_errors": "Against 10 measured levels of dangling bonds at Si and SiC under SiO₂, HSE06 was 0.58 eV off on average (28% of the gap). That failed our check, as it did no better between like cases than predicting no change. On Si its +1/0 levels were on average 0.31 eV too low (28%), and its 0/−1 levels 0.13 eV too high (12%). On SiC those of a C adatom over a second-layer C, which may not be the measured centre, were 2.01 eV too high (62%). Against 46 measured levels of main-group defects in bulk crystals, placed in the middle of such stacks' channels, HSE06 gave a value for 43, and was 0.13 eV off on average (7% of the gap). That missed our marks, but beat predicting no change between like cases. Against 24 measured levels of transition metals placed likewise, HSE06 was 0.18 eV off on average (13% of the gap). That passed our check. Against 9 measured levels in insulators, which are less surely assigned, HSE06 gave a value for 7, and was 0.54 eV off on average (8% of the insulator's calculated gap), mostly too low. That missed our marks, but beat predicting no change between like cases. Against 36 measured valence offsets at insulators, HSE06 was 0.73 eV off on average (36% of their size), mostly too low. That missed our marks, but beat predicting no change between like cases. HSE06's isotropic hyperfine couplings were a median of 22% from 9 measured ones. That missed our marks, but beat predicting no change between like cases. This stack's HSE06 barrier for holes from amorphous InGaZnO₄ into amorphous SiO₂, as a mean over its interfaces, is 0.48 eV (30%) under one laboratory's measurement. A 4×4 k-mesh moved r²SCAN's formation energies of seven defects by up to 0.03 eV (about 1%) in a stack on Si that is 12 Å wide, and a Si vacancy's by 0.18 eV (about 5%) in one of 11 Å. The search for forms had one round unless the method says two, and it can miss a lower one, above all in a glass. After one round, a harder search put some charge over 0.1 eV lower in r²SCAN in 18 of 70 random defects, by 0.55 eV on average (19% of those formation energies) and up to 1.3. After two, a third round did so in 8 of 50 others, by 0.47 eV on average (23% of those formation energies) and up to 1.0. A state with fewer than two unpaired electrons had our DFT code's light search for lower electronic states, and its standard one lowered none of 180 such states. In 139 defects, VASP's r²SCAN levels on the same structures differed by 0.02 eV on average (0.8% of the first layer's HSE06 gap).", "notes": ["In HSE06's charge +3 the stack has rebonded well beyond the defect, and an atom over 5 Å away has moved by over 1 Å. Its energy and levels include that rearrangement.", "A cell of twice the area moves HSE06's energy of charge +3 by +0.22 eV, so the values aren't converged to better than that.", "The defect may have further levels in its own layer's wider gap, since a charge whose orbital lies in the bands of amorphous InGaZnO₄ can't be kept on it here.", "At a level outside the gap of amorphous InGaZnO₄, one of the two charges would in time give its carrier to those bands. It stays at the defect here, since this thin cell's gap is wider or its own atoms hold it."], "conventions": "Edges, levels and orbitals count from each functional's own valence edge of amorphous InGaZnO₄, where that layer comes nearest to the defect. A formation energy has the Fermi level there, and exchanges atoms with tetragonal In. A solid element has its r²SCAN structure, a dense k-mesh, and no spin unless it's Cr, Mn, Fe, Co or Ni. A hybrid's energy for a metal is a doubtful zero, as the program often warned there of an unstable state, and its search lowered Co and Ni by 0.1 to 0.3 eV an atom. Atoms keep their numbers in the clean stack. The near atoms' places count from the defect's centre, with z across the layers. Each is at its periodic image nearest that, so a bond may cross the cell's edge. An IAO charge is an atom's charge in our DFT code's intrinsic atomic orbitals. A distortion includes any shift of whole layers against each other, which so small a cell can exaggerate.", "band_edges_eV": {"HSE06": {"amorphous InGaZnO₄": {"valence": 0.0, "conduction": 2.62}, "amorphous SiO₂": {"valence": -1.44, "conduction": 6.03}}, "HISS": {"amorphous InGaZnO₄": {"valence": 0.0, "conduction": 3.55}, "amorphous SiO₂": {"valence": -1.6, "conduction": 6.94}}, "TASK": {"amorphous InGaZnO₄": {"valence": 0.0, "conduction": 2.47}, "amorphous SiO₂": {"valence": -1.67, "conduction": 6.83}}, "r²SCAN": {"amorphous InGaZnO₄": {"valence": 0.0, "conduction": 1.51}, "amorphous SiO₂": {"valence": -1.42, "conduction": 4.94}}}, "lowest held charges as the Fermi level rises through the gap of amorphous InGaZnO₄": {"HSE06": ["+3", "+1"], "HISS": ["+3", "+1"], "TASK": ["+3", "+1"], "r²SCAN": ["+3"]}, "charge_transition_levels": [{"charges": "+3/+2", "eV": {"HSE06": 3.04, "HISS": 3.63, "TASK": 2.28, "r²SCAN": 2.28}, "against amorphous InGaZnO₄": {"over the conduction edge": ["HSE06", "HISS", "r²SCAN"], "in the gap": ["TASK"]}, "in_HSE06": {"both_charges_can_be_the_lowest": false, "mass_weighted_distortion_angstrom_root_u": 15.6, "note": "The two charges differ in their bonds, so the distortion and any relaxation energy include that rebonding, which may have a barrier.", "note_on_the_distortion": "Its largest move is O224's, about 5 Å from the defect, and may be a rearrangement of the stack's own. The atoms within 5 Å of the defect give 5.0 Å√u.", "from the edges of amorphous InGaZnO₄, eV": {"over_valence": 3.04, "under_conduction": -0.41}, "from the edges of amorphous SiO₂, eV": {"over_valence": 4.48, "under_conduction": 2.99}, "at the fixed atoms of charge +2": {"vertical_level_eV": 0.4, "relaxation_energy_eV": 2.63}, "eV in a cell of twice the area": 2.91}}, {"charges": "+3/+1", "eV": {"HSE06": 2.38, "HISS": 2.97, "TASK": 1.71, "r²SCAN": 1.61}, "against amorphous InGaZnO₄": {"in the gap": ["HSE06", "HISS", "TASK"], "over the conduction edge": ["r²SCAN"]}, "in_HSE06": {"both_charges_can_be_the_lowest": true, "mass_weighted_distortion_angstrom_root_u": 19.3, "note": "The two charges differ in their bonds, so the distortion and any relaxation energy include that rebonding, which may have a barrier.", "note_on_the_distortion": "Its largest move is O224's, about 5 Å from the defect, and may be a rearrangement of the stack's own. The atoms within 5 Å of the defect give 9.3 Å√u.", "from the edges of amorphous InGaZnO₄, eV": {"over_valence": 2.38, "under_conduction": 0.24}, "from the edges of amorphous SiO₂, eV": {"over_valence": 3.82, "under_conduction": 3.65}, "eV in a cell of twice the area": 2.32}}, {"charges": "+2/+1", "eV": {"HSE06": 1.73, "HISS": 2.3, "TASK": 1.14, "r²SCAN": 0.94}, "against amorphous InGaZnO₄": {"in the gap": ["HSE06", "HISS", "TASK", "r²SCAN"]}, "in_HSE06": {"both_charges_can_be_the_lowest": false, "mass_weighted_distortion_angstrom_root_u": 10.4, "note": "The two charges differ in their bonds, so the distortion and any relaxation energy include that rebonding, which may have a barrier.", "from the edges of amorphous InGaZnO₄, eV": {"over_valence": 1.73, "under_conduction": 0.89}, "from the edges of amorphous SiO₂, eV": {"over_valence": 3.17, "under_conduction": 4.3}, "at the fixed atoms of charge +2": {"vertical_level_eV": 2.87, "relaxation_energy_eV": 1.14}, "eV in a cell of twice the area": 1.72}}], "U = E(q+1) + E(q−1) − 2E(q), in eV, by q": {"+2": {"HSE06": -1.31, "HISS": -1.34, "TASK": -1.14, "r²SCAN": -1.33}}, "charge_states": [{"charge": "+3", "formation_energy_eV": {"HSE06": -7.01, "HISS": -8.7, "r²SCAN": -5.04}, "in_HSE06": {"net_spin_moment_mu_B": 0, "atoms": [{"atom": "In246", "bonds_angstrom": {"O180": 2.079, "O134": 2.164, "O233": 2.165, "O76": 2.201, "O204": 2.264, "O120": 2.301}, "iao_charge": 1.28}, {"atom": "In28", "bonds_angstrom": {"O241": 2.08, "O224": 2.098, "O120": 2.175, "O113": 2.266, "O106": 2.377}, "iao_charge": 1.28, "iao_charge_in_the_clean_stack": 1.3}, {"atom": "O180", "bonds_angstrom": {"Si151": 1.643, "In246": 2.079, "Zn58": 2.086}, "bond_angles_degrees": [89.0, 106.6, 156.5], "iao_charge": -0.97, "iao_charge_in_the_clean_stack": -0.97}, {"atom": "In29", "bonds_angstrom": {"O90": 1.996, "O181": 2.061, "O82": 2.128, "O234": 2.138, "O75": 2.364}, "iao_charge": 1.24, "iao_charge_in_the_clean_stack": 1.25}, {"atom": "O224", "bonds_angstrom": {"Si154": 1.658, "Zn44": 1.96, "In28": 2.098}, "bond_angles_degrees": [98.7, 126.7, 134.5], "iao_charge": -0.99, "iao_charge_in_the_clean_stack": -1.04}, {"atom": "In34", "bonds_angstrom": {"O98": 2.004, "O78": 2.098, "O222": 2.102, "O183": 2.262, "O82": 2.28}, "iao_charge": 1.31, "iao_charge_in_the_clean_stack": 1.29}, {"atom": "O192", "bonds_angstrom": {"Si158": 1.613, "In36": 2.181, "In23": 2.267}, "bond_angles_degrees": [94.5, 101.6, 102.0], "iao_charge": -0.88, "iao_charge_in_the_clean_stack": -0.91}, {"atom": "Zn53", "bonds_angstrom": {"O227": 1.946, "O135": 1.977, "O68": 2.181, "O92": 2.187}, "bond_angles_degrees": [81.1, 88.1, 91.4, 111.7, 126.2, 142.3], "iao_charge": 1.53, "iao_charge_in_the_clean_stack": 1.53}], "new_bonds_angstrom": {"In28–O106": 2.38, "In28–O224": 2.1, "In29–O75": 2.36, "In36–O192": 2.18, "In40–O80": 2.45, "Zn53–O92": 2.19, "Zn56–O77": 2.1, "O76–In246": 2.2, "O120–In246": 2.3, "O134–In246": 2.16, "O180–In246": 2.08, "O204–In246": 2.26, "O233–In246": 2.16}, "broken_bonds_angstrom": {"In28–O180": 3.43, "In29–O224": 4.04, "In34–O192": 3.23, "Zn53–O73": 3.39, "Zn56–O233": 3.11}, "largest_move_of_a_host_atom_angstrom": {"within 5 Å": 1.28, "beyond": 1.12}, "included_correction_for_periodic_images_eV": 0.56, "near_atoms_angstrom": {"In246": [0.19, 0.03, 0.12], "O233": [-1.2, -1.47, -0.57], "O76": [-0.5, 1.33, -1.52], "O204": [-1.78, 0.25, 1.22], "O180": [1.33, 1.7, 0.61], "O134": [0.84, -1.75, 1.15], "O120": [1.7, -1.14, -1.16], "Si157": [-2.53, -0.82, 0.11], "Zn58": [1.2, 2.33, -1.38], "In36": [0.55, -2.98, -0.6], "Zn56": [-0.89, 0.32, -3.09], "Si168": [2.35, -2.02, 1.66], "O113": [2.48, 0.93, -2.35], "O186": [-3.45, -0.15, -1.04], "Si164": [-2.34, 1.06, 2.59], "Ga6": [1.97, -0.78, -3.02], "In28": [3.69, -0.3, -0.89], "Si151": [1.78, 3.02, 1.49], "O183": [2.27, 3.65, -2.24], "O241": [4.73, 1.38, -0.25], "Si158": [0.25, 5.12, -0.03], "O90": [-3.11, -4.1, -0.73], "Zn44": [-4.63, -1.44, -1.89], "O192": [1.44, -4.97, -0.64], "O224": [4.88, -2.02, -0.76], "Si154": [4.57, -3.37, 0.15], "O75": [-1.89, -3.35, -4.2], "O106": [5.2, -0.03, -2.7], "O234": [-4.31, -2.53, -3.43], "In29": [-3.42, -4.33, -2.69], "In23": [1.06, 5.4, -2.78], "O78": [4.8, 3.07, -2.76], "O181": [-2.66, 4.84, -3.23], "O98": [4.68, -4.72, -0.68], "In34": [4.13, 4.93, -2.05], "O222": [2.98, -5.11, -3.52], "O82": [-5.28, -5.11, -3.37], "O135": [0.69, 2.02, -11.56], "O92": [0.61, 2.25, 12.18], "O68": [-2.61, 0.61, -12.52], "Zn53": [-0.68, 1.56, -12.91], "O227": [-1.85, 3.07, -13.28]}}, "change of HSE06's formation energy in a cell of twice the area, eV": 0.22, "higher_forms_without_the_electronic_search": {"r²SCAN": [{"eV_higher": 0.35, "net_spin_moment_mu_B": 0, "new_bonds_angstrom": {"In28–O224": 2.14, "In29–O75": 2.24, "In36–O192": 2.13, "In40–O80": 2.4, "Zn52–O208": 2.07, "Zn53–O92": 2.19, "Zn56–O186": 2.17, "O76–In246": 2.26, "O90–Si157": 1.74, "O134–In246": 2.16, "O180–In246": 2.16, "O204–In246": 1.98, "O233–In246": 2.2}, "broken_bonds_angstrom": {"In28–O180": 3.18, "In29–O224": 4.24, "In33–O186": 3.55, "In34–O192": 3.06, "Zn52–O181": 3.17, "Zn53–O73": 3.41, "Zn56–O233": 2.78, "Si157–O204": 3.43}}, {"eV_higher": 1.33, "net_spin_moment_mu_B": 0, "new_bonds_angstrom": {"In36–O192": 2.2, "Zn56–O77": 2.06, "O76–In246": 2.15, "O120–In246": 2.27, "O134–In246": 2.23, "O180–In246": 2.17, "O204–In246": 2.18, "O233–In246": 2.17}, "broken_bonds_angstrom": {"In24–O76": 2.63, "In34–O192": 3.01, "Zn56–O233": 3.27, "Zn58–O180": 2.43}}, {"eV_higher": 2.27, "net_spin_moment_mu_B": 0, "new_bonds_angstrom": {"In36–O192": 2.16, "Zn56–O77": 2.1, "O87–In246": 2.27, "O104–In246": 2.24, "O134–In246": 2.07, "O140–In246": 2.18, "O233–In246": 2.14}, "broken_bonds_angstrom": {"In33–O186": 3.09, "In34–O192": 3.02, "In36–O87": 3.11, "Zn56–O233": 4.13}}, {"eV_higher": 2.74, "net_spin_moment_mu_B": 0, "new_bonds_angstrom": {"Ga17–O215": 2.14, "In24–O212": 2.28, "O76–In246": 2.07, "O79–In246": 2.4, "O99–In246": 2.14, "O180–In246": 2.18, "O204–In246": 2.16}, "broken_bonds_angstrom": {"In23–O99": 2.99, "Zn58–O180": 3.12}}, {"eV_higher": 3.0, "net_spin_moment_mu_B": 0, "new_bonds_angstrom": {"In36–O192": 2.18, "Zn56–O77": 2.15, "O95–In246": 2.34, "O116–In246": 2.39, "O134–In246": 2.07, "O180–In246": 2.13, "O204–In246": 2.18}, "broken_bonds_angstrom": {"In33–O186": 2.91, "In34–O192": 3.14, "In36–O87": 2.96, "Zn56–O233": 3.55, "Zn58–O180": 3.2}}]}}, {"charge": "+2", "formation_energy_eV": {"HSE06": -3.97, "HISS": -5.06, "r²SCAN": -2.76}, "in_HSE06": {"net_spin_moment_mu_B": 1, "atoms": [{"atom": "In246", "bonds_angstrom": {"O180": 2.113, "O76": 2.192, "O120": 2.194, "O233": 2.199, "O134": 2.203, "O204": 2.229}, "iao_charge": 1.26}, {"atom": "In28", "bonds_angstrom": {"O241": 2.152, "O113": 2.274, "O120": 2.351}, "bond_angles_degrees": [67.1, 93.9, 148.1], "iao_charge": 0.91, "iao_charge_in_the_clean_stack": 1.3}, {"atom": "In24", "bonds_angstrom": {"O99": 2.117, "O181": 2.151, "O79": 2.177, "O122": 2.203, "O77": 2.256}, "iao_charge": 1.25, "iao_charge_in_the_clean_stack": 1.24}, {"atom": "O76", "bonds_angstrom": {"Zn56": 1.912, "Zn58": 1.947, "In246": 2.192}, "bond_angles_degrees": [88.6, 112.1, 116.8], "iao_charge": -1.1, "iao_charge_in_the_clean_stack": -1.17}, {"atom": "O180", "bonds_angstrom": {"Si151": 1.645, "Zn58": 2.097, "In246": 2.113}, "bond_angles_degrees": [87.0, 106.8, 154.7], "iao_charge": -0.97, "iao_charge_in_the_clean_stack": -0.97}, {"atom": "O207", "bonds_angstrom": {"Si153": 1.652, "Si168": 1.653}, "bond_angles_degrees": [132.3], "iao_charge": -0.89, "iao_charge_in_the_clean_stack": -0.87}, {"atom": "In34", "bonds_angstrom": {"O98": 1.995, "O222": 2.108, "O78": 2.127, "O183": 2.181, "O82": 2.268}, "iao_charge": 1.28, "iao_charge_in_the_clean_stack": 1.29}, {"atom": "O192", "bonds_angstrom": {"Si158": 1.615, "In36": 2.181, "In23": 2.307}, "bond_angles_degrees": [93.8, 99.2, 103.0], "iao_charge": -0.88, "iao_charge_in_the_clean_stack": -0.91}], "new_bonds_angstrom": {"In36–O192": 2.18, "Zn56–O77": 2.08, "O76–In246": 2.19, "O120–In246": 2.19, "O134–In246": 2.2, "O180–In246": 2.11, "O204–In246": 2.23, "O233–In246": 2.2}, "broken_bonds_angstrom": {"In24–O76": 2.55, "In28–O180": 3.22, "In28–O207": 2.56, "In34–O192": 3.04, "Zn56–O233": 3.26}, "largest_move_of_a_host_atom_angstrom": {"within 5 Å": 1.12, "beyond": 0.5}, "hirshfeld_spins": {"In28": 0.48, "O120": 0.09}, "hyperfine_couplings_MHz": [{"atom": "In28", "isotope": "In-115", "isotropic": 11343.2, "principal_values": [11285.7, 11298.1, 11445.7]}, {"atom": "O241", "isotope": "O-17", "isotropic": -97.7, "principal_values": [-118.4, -87.5, -87.3]}, {"atom": "O120", "isotope": "O-17", "isotropic": -76.7, "principal_values": [-105.3, -62.5, -62.3]}, {"atom": "O106", "isotope": "O-17", "isotropic": -82.7, "principal_values": [-102.0, -73.2, -72.9]}], "localised_orbitals": [{"eV": 0.93, "spin": "up", "filling": 1.0, "share_on_the_near_atoms": 0.65, "largest_shares": {"In28": 0.43, "O120": 0.09, "O106": 0.07, "O241": 0.07}}, {"eV": 2.38, "spin": "down", "filling": 0.0, "share_on_the_near_atoms": 0.54, "largest_shares": {"In28": 0.32, "O120": 0.07, "O241": 0.06, "O106": 0.05}}], "included_correction_for_periodic_images_eV": 0.28, "near_atoms_angstrom": {"In246": [0.15, -0.02, 0.09], "O76": [-0.59, 1.3, -1.49], "O233": [-1.26, -1.59, -0.53], "O204": [-1.74, 0.11, 1.26], "O180": [1.36, 1.63, 0.6], "O120": [1.49, -1.12, -1.26], "O134": [0.95, -1.82, 1.08], "Si157": [-2.57, -0.94, 0.18], "Zn58": [1.08, 2.3, -1.37], "In36": [0.46, -2.98, -0.66], "Zn56": [-0.92, 0.36, -3.12], "O113": [2.38, 0.99, -2.4], "Si168": [2.48, -2.1, 1.56], "Si164": [-2.31, 0.93, 2.61], "O186": [-3.53, -0.23, -0.9], "Ga6": [1.92, -0.73, -3.04], "In28": [3.6, -0.17, -0.86], "O207": [3.29, -0.66, 1.63], "Si151": [1.78, 2.95, 1.49], "O79": [-3.4, 2.74, -0.73], "In24": [-1.98, 3.28, -2.29], "O99": [-0.43, 4.3, -1.27], "O183": [2.11, 3.65, -2.22], "O77": [-1.21, 2.17, -4.1], "Si153": [4.04, 0.13, 2.87], "O241": [4.73, 1.56, -0.25], "Si158": [0.24, 5.11, 0.0], "O192": [1.38, -4.96, -0.65], "O122": [-3.7, 2.45, -3.38], "In23": [0.9, 5.39, -2.81], "O78": [4.67, 3.13, -2.82], "In34": [3.87, 4.92, -1.99], "O181": [-2.95, 5.04, -3.05], "O222": [2.8, -5.09, -3.51], "O98": [4.57, -5.22, -0.33], "O82": [5.43, -5.08, -3.29]}}, "change of HSE06's formation energy in a cell of twice the area, eV": 0.1, "higher_forms_without_the_electronic_search": {"r²SCAN": [{"eV_higher": 0.73, "net_spin_moment_mu_B": 1, "new_bonds_angstrom": {"In36–O192": 2.27, "Zn56–O77": 2.13, "O104–In246": 2.39, "O134–In246": 2.13, "O233–In246": 2.26}, "broken_bonds_angstrom": {"In33–O186": 2.88, "In34–O192": 2.82, "Zn56–O233": 3.89}}, {"eV_higher": 0.84, "net_spin_moment_mu_B": 1, "new_bonds_angstrom": {"In36–O192": 2.36, "Zn56–O77": 2.13, "O134–In246": 2.2, "O180–In246": 2.37, "O204–In246": 2.27, "O233–In246": 2.23}, "broken_bonds_angstrom": {"In34–O192": 2.79, "Zn56–O233": 3.38}}, {"eV_higher": 1.22, "net_spin_moment_mu_B": 1, "new_bonds_angstrom": {"O134–In246": 2.24, "O180–In246": 2.23, "O204–In246": 2.31}, "broken_bonds_angstrom": {"Zn58–O180": 2.95}}, {"eV_higher": 1.52, "net_spin_moment_mu_B": 1, "new_bonds_angstrom": {"Ga17–O215": 2.24, "O76–In246": 2.11, "O180–In246": 2.2, "O204–In246": 2.25}, "broken_bonds_angstrom": {"Zn58–O180": 3.19}}]}}, {"charge": "+1", "formation_energy_eV": {"HSE06": -2.24, "HISS": -2.77, "r²SCAN": -1.81}, "in_HSE06": {"net_spin_moment_mu_B": 0, "atoms": [{"atom": "In246", "bonds_angstrom": {"O120": 2.122, "O180": 2.127, "O134": 2.176, "O76": 2.209, "O204": 2.237, "O233": 2.284}, "iao_charge": 1.26}, {"atom": "In28", "bonds_angstrom": {"O241": 2.227, "Ga6": 2.858}, "bond_angles_degrees": [132.2], "iao_charge": 0.57, "iao_charge_in_the_clean_stack": 1.3}, {"atom": "O113", "bonds_angstrom": {"Ga6": 1.857, "Ga17": 1.875, "Zn58": 2.04}, "bond_angles_degrees": [96.2, 128.3, 130.8], "iao_charge": -0.9, "iao_charge_in_the_clean_stack": -0.85}, {"atom": "O120", "bonds_angstrom": {"Ga6": 1.846, "In246": 2.122, "In36": 2.152}, "bond_angles_degrees": [92.2, 126.3, 133.8], "iao_charge": -0.88, "iao_charge_in_the_clean_stack": -0.84}, {"atom": "O180", "bonds_angstrom": {"Si151": 1.64, "Zn58": 2.097, "In246": 2.127}, "bond_angles_degrees": [86.0, 107.6, 158.7], "iao_charge": -0.97, "iao_charge_in_the_clean_stack": -0.97}, {"atom": "O207", "bonds_angstrom": {"Si153": 1.626, "Si168": 1.635}, "bond_angles_degrees": [140.9], "iao_charge": -0.9, "iao_charge_in_the_clean_stack": -0.87}, {"atom": "In34", "bonds_angstrom": {"O98": 1.997, "O78": 2.116, "O222": 2.126, "O183": 2.167, "O82": 2.239}, "iao_charge": 1.28, "iao_charge_in_the_clean_stack": 1.29}, {"atom": "O192", "bonds_angstrom": {"Si158": 1.613, "In36": 2.202, "In23": 2.306}, "bond_angles_degrees": [94.1, 98.9, 102.1], "iao_charge": -0.89, "iao_charge_in_the_clean_stack": -0.91}], "new_bonds_angstrom": {"In36–O192": 2.2, "Zn56–O77": 2.19, "Zn59–O89": 2.14, "Zn59–O131": 2.0, "O76–In246": 2.21, "O120–In246": 2.12, "O134–In246": 2.18, "O180–In246": 2.13, "O204–In246": 2.24, "O233–In246": 2.28}, "broken_bonds_angstrom": {"In28–O113": 2.62, "In28–O120": 3.26, "In28–O180": 3.45, "In28–O207": 2.65, "In34–O192": 3.16, "Zn56–O233": 3.43, "Zn59–O86": 3.18, "Zn59–O109": 2.7}, "largest_move_of_a_host_atom_angstrom": {"within 5 Å": 1.46, "beyond": 0.85}, "included_correction_for_periodic_images_eV": 0.09, "near_atoms_angstrom": {"In246": [0.0, 0.0, 0.0], "O120": [0.63, -1.08, -1.72], "O180": [1.21, 1.65, 0.58], "O134": [1.06, -1.73, 0.78], "O76": [-0.74, 1.41, -1.53], "O204": [-1.82, 0.12, 1.3], "O233": [-1.47, -1.72, -0.34], "Zn58": [1.04, 2.28, -1.41], "Si157": [-2.73, -0.95, 0.29], "In36": [0.24, -2.97, -0.78], "Zn56": [-0.85, 0.22, -3.09], "O113": [2.15, 1.02, -2.57], "Si168": [2.48, -2.12, 1.46], "Ga6": [1.87, -0.75, -3.04], "Si164": [-2.36, 0.93, 2.66], "Si151": [1.72, 2.93, 1.46], "O186": [-3.63, -0.23, -0.82], "In28": [3.68, -0.29, -0.87], "O207": [3.34, -0.75, 1.71], "O183": [2.11, 3.65, -2.24], "Si153": [4.03, 0.1, 2.91], "O241": [4.79, 1.53, -0.22], "O192": [1.32, -4.88, -0.68], "Si158": [0.23, 5.14, 0.0], "Ga17": [3.04, 2.36, -3.54], "In23": [0.91, 5.36, -2.82], "O78": [4.66, 3.05, -2.81], "In34": [3.9, 4.86, -2.02], "O222": [2.82, -5.11, -3.53], "O98": [4.6, -5.28, -0.36], "O82": [5.44, -5.15, -3.3]}}, "change of HSE06's formation energy in a cell of twice the area, eV": 0.09, "higher_forms_without_the_electronic_search": {"r²SCAN": [{"eV_higher": 0.45, "net_spin_moment_mu_B": 0, "new_bonds_angstrom": {"O134–In246": 2.46}}, {"eV_higher": 0.66, "net_spin_moment_mu_B": 0}]}}], "charges_tried_and_not_held": {"HSE06": {"0": "an electron lay in the stack's own empty states, wholly or in part"}, "r²SCAN": {"0": "an electron lay in the stack's own empty states, wholly or in part"}}, "agreement_of_the_functionals": {"formation_energies_of_one_sign": "3 of 3"}, "run_times": ["r²SCAN relaxation in our DFT code, 30 runs (245 to 246 atoms): 64 to 1,568 s each on 16 vCPUs (AMD EPYC, AMD EPYC 9755, Intel Xeon, Intel Xeon 6975P-C, Intel Xeon Platinum 8488C).", "search of the defect's forms with the learned potential PET-MAD, 2 runs (246 atoms): 213 to 338 s each on 16 vCPUs (AMD EPYC, Intel Xeon).", "r²SCAN single point with a search for lower states in our DFT code, 4 runs (245 to 246 atoms): 119 to 239 s each on 16 vCPUs (AMD EPYC, Intel Xeon 6975P-C).", "r²SCAN rough single points on the proposed forms in our DFT code, 7 runs (246 atoms): 37 to 342 s each on 16 vCPUs (AMD EPYC, AMD EPYC 9755, Intel Xeon).", "relaxations with a learned potential, and not DFT, 6 runs (246 atoms): 11 to 19 s each on one shared H100.", "HSE06 relaxation in our DFT code, 3 runs (245 to 246 atoms): 499 to 985 s each on 16 vCPUs (AMD EPYC, AMD EPYC 9755).", "HSE06 single point with a search for lower states in our DFT code (245 atoms): 36 s on one H200.", "HSE06 relaxation in our DFT code, 3 runs (246 atoms): 682 to 1,154 s each on 32 vCPUs (AMD EPYC).", "HSE06 single point with a search for lower states in our DFT code, 5 runs (246 atoms): 920 to 3,481 s each on 32 vCPUs (AMD EPYC, Intel Xeon).", "HISS single point with a search for lower states in our DFT code, 3 runs (246 atoms): 737 to 882 s each on 32 vCPUs (AMD EPYC).", "HISS single point with a search for lower states in our DFT code (245 atoms): 61 s on one H200.", "TASK single point with a search for lower states in our DFT code, 4 runs (245 to 246 atoms): 170 to 572 s each on 16 vCPUs (AMD EPYC, Intel Xeon).", "HSE06 relaxation in our DFT code (490 atoms): 28 s on one H200.", "HSE06 relaxation in our DFT code, 3 runs (491 atoms): 53 to 100 s each on one H100."]}